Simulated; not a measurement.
{"formula": "Y4AuS3", "space_group": "Cmmm", "property": "Mössbauer parameters", "of": {"nucleus": "197Au"}, "method": {"name": "r²SCAN", "program": "dft", "known_error": "Those of linear gold(I) were 11 to 38% too small, and those of square-planar gold(III) up to 1.9 mm/s off, most of all where the measured one is near zero."}, "notes": ["Spin–orbit coupling is left out, which can move the gradients at and beside Au. In our tests it moved some heavy elements' by next to nothing, and Bi's in Bi₂Se₃ by over half.", "The line was fitted to shifts from −1.47 to +2.45 mm/s, so one outside that range may be further off."], "values": {"sites": {"Au": {"isomer_shift_mm_per_s": null, "quadrupole_splitting_mm_per_s": 2.62, "Vzz_1e21_V_per_m2": 23.6, "asymmetry": 0.54, "Vzz_axis": "along c"}}}, "structure": {"cell": {"a": 8.095, "b": 11.329, "c": 3.916}, "sites": [["Y", "4g", 0.2455, 0, 0], ["Y", "4j", 0, 0.2473, 0.5], ["Au", "2c", 0.5, 0, 0.5], ["S", "2d", 0, 0, 0.5], ["S", "4e", 0.25, 0.25, 0]], "relaxed_in": "r²SCAN", "starting_structure": "a calculated one from the Alexandria database"}, "ground_state": {"method": "r²SCAN", "program": "dft", "energy_above_hull_meV_per_atom": 35, "magnetic_order": "none"}, "notes_on_the_results": {"notes": ["The parameters are for atoms at rest. Velocities are for the γ ray of 77.3 keV. The splitting has the sign of eQVzz, for the ground level's tabulated quadrupole moment Q of +547 mb (Stone, IAEA, INDC(NDS)-0833, 2021).", "At Au the isomer shift comes out as +8.67 mm/s.", "By Löwdin's projections in the DFT code, Au's d orbitals hold 9.54 electrons, and dxy + dx²−y² − (dxz + dyz)/2 − dz² is −0.01, with z along the axis of Vzz. These counts move charge from anions to cations, so they compare only between sites with like neighbours, and to about 0.03 electron. A positive imbalance makes Vzz more positive, but uneven p orbitals, which aren't counted, often outweigh it.", "The isomer shift is against a source in Pt, from the density at the nucleus by a straight line that is fitted to the measured shifts of 12 sites. It misses those by nearly a fifth of their range, so the shift isn't given as a value."]}, "run_times": {"this_property": ["r²SCAN single point with electric field gradients (8 atoms, 2,200 k-points): 3.0 min on 4 vCPUs (Intel Xeon).", "r²SCAN single point with electric field gradients on a coarser k-mesh as a check (8 atoms, 1,024 k-points): 45 s on 4 vCPUs (Intel Xeon).", "r²SCAN single point (8 atoms, 528 k-points): 22 s on 4 vCPUs (AMD EPYC).", "Together these used 17 vCPU-minutes."]}}